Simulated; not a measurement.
{"formula": "Sr3Au2In4", "space_group": "C2/m", "property": "plasma frequency and Fermi velocity", "method": {"name": "r²SCAN", "program": "The DFT code and BoltzTraP2 26.3.1", "known_error": "In our tests on 28 metals, its plasma frequencies missed the measured ones by 13% in the median and were mostly too high, most of all in the magnets Fe and FeSn, at 1.7 and 2.6 times the measured."}, "notes": ["BoltzTraP2 interpolated the bands from 1691 irreducible k-points. The sums over the Fermi surface are at 300 K, without spin–orbit coupling. The plasma frequency is Drude's, unscreened. All electrons are taken to have one mean free path λ, which isn't calculated. Correlations that make electrons heavier are left out."], "structure": {"cell": {"a": 11.858, "b": 4.81, "c": 9.548, "beta": 112.14}, "sites": [["Sr", "2a", 0, 0, 0], ["Sr", "4i", 0.3155, 0, 0.3615], ["Au", "4i", 0.4011, 0, 0.7328], ["In", "4i", 0.0152, 0, 0.3525], ["In", "4i", 0.2546, 0, 0.9129]], "relaxed_in": "r²SCAN", "starting_structure": "a calculated one from the Alexandria database"}, "values": {"plasma_frequency_eV": 3.2, "rms_fermi_velocity_1e5_m_per_s": 4.82, "resistivity_times_mean_free_path_1e-16_ohm_m2": 25.9, "lowest_plasma_frequency_eV": 2.31, "highest_plasma_frequency_eV": 3.96, "resistivity_times_mean_free_path_along_best_axis_1e-16_ohm_m2": 16.8, "resistivity_times_mean_free_path_along_worst_axis_1e-16_ohm_m2": 45.7}, "ground_state": {"method": "r²SCAN", "program": "dft", "energy_above_hull_meV_per_atom": 14, "magnetic_order": "none"}, "notes_on_the_results": {"notes": ["The plasma frequency is 3.96 eV along b, 3.10 at 3° from c and 2.31 at 3° from the normal to the bc plane, with a root mean square of 3.20. On their own k-mesh, these sums have 0.47 states per eV and atom at the Fermi level.", "The resistivity times λ is 16.8 × 10⁻¹⁶ Ω m² along b, 28.8 at 9° from c and 45.7 at 9° from the normal to the bc plane, with a harmonic mean of 25.9."]}, "run_times": {"this_property": ["r²SCAN single point with band energies, 7 runs (9 atoms, 192 k-points): from 11 s (bands at 85 k-points) to 48 s (bands at 1,691 k-points) on 16 vCPUs (AMD EPYC), summing to 2.7 min.", "BoltzTraP2, band interpolation and Boltzmann transport, 4 runs (9 atoms, 6 bands): from 4 s (85 irreducible k-points) to 17 s (1,691 irreducible k-points) on 4 vCPUs (AMD EPYC), summing to 32 s.", "Together these used 45 vCPU-minutes."]}}